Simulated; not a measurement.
{"series": "dissociative adsorption, as the reaction changes (crystal: InSb; face: (110); cover of the other sites: none; at two bonded surface atoms (bare In and bare Sb))", "what_changes": "the reaction", "about": "These values are gathered from the members' own records, and the series may have further members that aren't given here. A pair of members is compared in the methods that have both. The methods disagree on it if two put it in opposite orders, each by more than any stated margin, and it's otherwise too close to tell if one is within that margin. Signs are counted likewise. A percentage is null where the mean size is within the margin. Agreement between methods doesn't show that they're right.", "quantities": [{"quantity": "the barrier from the lowest earlier minimum on the surface to the saddle, in eV"}, {"quantity": "the largest rise on the whole way from the reactants to the products, any desorption included, in eV"}, {"quantity": "the saddle's energy from the gas, in eV"}, {"quantity": "the adsorption energy, in eV", "methods_and_checks": ["Plane-wave PAW DFT on slabs in the DFT code, with no zero-point terms. A learned potential proposed the structures, r²SCAN+rVV10 converged them, and any other method is a single point on those. This sort of step missed our check against measurements. Against 3 measured activation energies of hydrides' and HCl's sticking on Si(001) and Ge(001), with zero-point terms added and the lowest of our mechanisms for each, r²SCAN+rVV10 was off by 0.33 eV on average (98% of their mean size), and too low in each. On the same structures the error was 0.26 eV (77%) in HSE06-D3(BJ), 0.21 eV (62%) in rev-vdW-DF2, 0.19 eV (57%) in RPBE. An apparent activation energy of sticking is only a rough measure of the saddle's energy from the gas. RPBE has no dispersion term, so can put a state that dispersion binds, as it does a large adsorbed molecule, far too high. The methods' agreement is therefore also counted without it."], "members": [{"member": "Al(CH₃)₃(g) → Al(CH₃)₂* + CH₃*", "r²SCAN+rVV10": -1.06, "HSE06-D3(BJ)": -1.23, "rev-vdW-DF2": -0.86, "RPBE": -0.04, "ωB97M-V": -1.05}, {"member": "AsH₂C(CH₃)₃(g) → AsHC(CH₃)₃* + H*", "r²SCAN+rVV10": -0.9, "HSE06-D3(BJ)": -1.15, "rev-vdW-DF2": -0.72, "RPBE": -0.04, "ωB97M-V": -0.97}, {"member": "AsH₃(g) → AsH₂* + H*", "r²SCAN+rVV10": -0.55, "HSE06-D3(BJ)": -0.73, "rev-vdW-DF2": -0.43, "RPBE": -0.04, "ωB97M-V": -0.59}, {"member": "CBr₄(g) → CBr₃* + Br*", "note": "Its own record lists a doubt. Its barrier is out of a deeper well, in which a bond has already changed.", "r²SCAN+rVV10": -0.68, "HSE06-D3(BJ)": -0.82, "rev-vdW-DF2": -0.62, "RPBE": 0.07}, {"member": "CCl₄(g) → CCl₃* + Cl*", "r²SCAN+rVV10": -0.44, "HSE06-D3(BJ)": -0.56, "rev-vdW-DF2": -0.37, "RPBE": 0.24}, {"member": "Ga(CH₃)₃(g) → Ga(CH₃)₂* + CH₃*", "r²SCAN+rVV10": -0.92, "HSE06-D3(BJ)": -1.08, "rev-vdW-DF2": -0.73, "RPBE": 0.11, "ωB97M-V": -0.9}, {"member": "Ga(C₂H₅)₃(g) → Ga(C₂H₅)₂* + C₂H₅*", "note": "Its own record lists a doubt. In its lowest product a fragment is also bonded to a further atom of the surface, and other members may have missed such a form.", "r²SCAN+rVV10": -1.19, "HSE06-D3(BJ)": -1.39, "rev-vdW-DF2": -0.97, "RPBE": 0.17, "ωB97M-V": -1.21}, {"member": "GaCl₃(g) → GaCl₂* + Cl*", "r²SCAN+rVV10": -2.06, "HSE06-D3(BJ)": -2.26, "rev-vdW-DF2": -1.86, "RPBE": -1.0, "ωB97M-V": -2.06}, {"member": "H₂O(g) → OH* + H*", "r²SCAN+rVV10": -0.76, "HSE06-D3(BJ)": -0.7, "rev-vdW-DF2": -0.62, "RPBE": -0.33, "ωB97M-V": -0.73}, {"member": "H₂S(g) → SH* + H*", "r²SCAN+rVV10": -0.7, "HSE06-D3(BJ)": -0.8, "rev-vdW-DF2": -0.61, "RPBE": -0.2, "ωB97M-V": -0.67}, {"member": "In(CH₃)₃(g) → In(CH₃)₂* + CH₃*", "r²SCAN+rVV10": -0.86, "HSE06-D3(BJ)": -0.97, "rev-vdW-DF2": -0.6, "RPBE": 0.3, "ωB97M-V": -0.84}, {"member": "PH₂C(CH₃)₃(g) → PHC(CH₃)₃* + H*", "note": "Its reaction energy is for the product in which PHC(CH₃)₃ goes to the Sb atom and H to the In atom, and its other values are for a path on which PHC(CH₃)₃ goes to the In atom and H to the Sb atom.", "r²SCAN+rVV10": -1.05, "HSE06-D3(BJ)": -1.26, "rev-vdW-DF2": -0.87, "RPBE": -0.19, "ωB97M-V": -1.1}, {"member": "PH₃(g) → PH₂* + H*", "r²SCAN+rVV10": -0.66, "HSE06-D3(BJ)": -0.8, "rev-vdW-DF2": -0.53, "RPBE": -0.13, "ωB97M-V": -0.67}, {"member": "Sb(CH₃)₃(g) → Sb(CH₃)₂* + CH₃*", "r²SCAN+rVV10": -0.97, "HSE06-D3(BJ)": -1.25, "rev-vdW-DF2": -0.78, "RPBE": -0.12}, {"member": "SiH₄(g) → SiH₃* + H*", "r²SCAN+rVV10": -0.3, "HSE06-D3(BJ)": -0.41, "rev-vdW-DF2": -0.25, "RPBE": 0.11, "ωB97M-V": -0.35}, {"member": "Si₂H₆(g) → SiH₃* + SiH₃*", "HSE06-D3(BJ)": -0.73, "rev-vdW-DF2": -0.45, "RPBE": 0.21, "ωB97M-V": -0.61}, {"member": "Zn(CH₃)₂(g) → ZnCH₃* + CH₃*", "note": "Its own record lists a doubt.", "r²SCAN+rVV10": -0.74, "HSE06-D3(BJ)": -0.86, "rev-vdW-DF2": -0.51, "RPBE": 0.27, "ωB97M-V": -0.79}, {"member": "Zn(C₂H₅)₂(g) → ZnC₂H₅* + C₂H₅*", "r²SCAN+rVV10": -0.92, "HSE06-D3(BJ)": -1.08, "rev-vdW-DF2": -0.68, "RPBE": 0.32, "ωB97M-V": -0.99}]}, {"quantity": "the reaction energy, in eV", "methods_and_checks": ["Plane-wave PAW DFT on slabs in the DFT code, with no zero-point terms. A learned potential proposed the structures, r²SCAN+rVV10 converged them, and any other method is a single point on those. This sort of step missed our check against measurements. Against 3 measured activation energies of hydrides' and HCl's sticking on Si(001) and Ge(001), with zero-point terms added and the lowest of our mechanisms for each, r²SCAN+rVV10 was off by 0.33 eV on average (98% of their mean size), and too low in each. On the same structures the error was 0.26 eV (77%) in HSE06-D3(BJ), 0.21 eV (62%) in rev-vdW-DF2, 0.19 eV (57%) in RPBE. An apparent activation energy of sticking is only a rough measure of the saddle's energy from the gas. RPBE has no dispersion term, so can put a state that dispersion binds, as it does a large adsorbed molecule, far too high. The methods' agreement is therefore also counted without it."], "members": [{"member": "Al(CH₃)₃(g) → Al(CH₃)₂* + CH₃*", "r²SCAN+rVV10": -0.75, "HSE06-D3(BJ)": -1.02, "rev-vdW-DF2": -0.55, "RPBE": 0.32, "ωB97M-V": -0.9}, {"member": "AsH₂C(CH₃)₃(g) → AsHC(CH₃)₃* + H*", "r²SCAN+rVV10": -0.55, "HSE06-D3(BJ)": -0.8, "rev-vdW-DF2": -0.45, "RPBE": 0.24, "ωB97M-V": -0.65}, {"member": "AsH₃(g) → AsH₂* + H*", "r²SCAN+rVV10": -0.46, "HSE06-D3(BJ)": -0.65, "rev-vdW-DF2": -0.35, "RPBE": 0.04, "ωB97M-V": -0.54}, {"member": "CBr₄(g) → CBr₃* + Br*", "note": "Its own record lists a doubt. Its barrier is out of a deeper well, in which a bond has already changed.", "r²SCAN+rVV10": -2.25, "HSE06-D3(BJ)": -2.53, "rev-vdW-DF2": -2.01, "RPBE": -1.02}, {"member": "CCl₄(g) → CCl₃* + Cl*", "r²SCAN+rVV10": -1.95, "HSE06-D3(BJ)": -2.14, "rev-vdW-DF2": -1.76, "RPBE": -0.93}, {"member": "Ga(CH₃)₃(g) → Ga(CH₃)₂* + CH₃*", "r²SCAN+rVV10": -0.91, "HSE06-D3(BJ)": -1.16, "rev-vdW-DF2": -0.71, "RPBE": 0.17, "ωB97M-V": -1.03}, {"member": "Ga(C₂H₅)₃(g) → Ga(C₂H₅)₂* + C₂H₅*", "note": "Its own record lists a doubt. In RPBE another of its products lies lower. In its lowest product a fragment is also bonded to a further atom of the surface, and other members may have missed such a form.", "r²SCAN+rVV10": -1.15, "HSE06-D3(BJ)": -1.4, "rev-vdW-DF2": -0.95, "RPBE": 0.16, "ωB97M-V": -1.16}, {"member": "GaCl₃(g) → GaCl₂* + Cl*", "r²SCAN+rVV10": -1.61, "HSE06-D3(BJ)": -1.86, "rev-vdW-DF2": -1.5, "RPBE": -0.55, "ωB97M-V": -1.69}, {"member": "H₂O(g) → OH* + H*", "r²SCAN+rVV10": 0.11, "HSE06-D3(BJ)": 0.2, "rev-vdW-DF2": 0.21, "RPBE": 0.48, "ωB97M-V": 0.11}, {"member": "H₂S(g) → SH* + H*", "r²SCAN+rVV10": -0.58, "HSE06-D3(BJ)": -0.69, "rev-vdW-DF2": -0.46, "RPBE": -0.09, "ωB97M-V": -0.63}, {"member": "In(CH₃)₃(g) → In(CH₃)₂* + CH₃*", "r²SCAN+rVV10": -1.34, "HSE06-D3(BJ)": -1.59, "rev-vdW-DF2": -1.08, "RPBE": -0.11, "ωB97M-V": -1.45}, {"member": "PH₂C(CH₃)₃(g) → PHC(CH₃)₃* + H*", "note": "Its reaction energy is for the product in which PHC(CH₃)₃ goes to the Sb atom and H to the In atom, and its other values are for a path on which PHC(CH₃)₃ goes to the In atom and H to the Sb atom.", "r²SCAN+rVV10": -0.36, "HSE06-D3(BJ)": -0.57, "rev-vdW-DF2": -0.25, "RPBE": 0.48, "ωB97M-V": -0.45}, {"member": "PH₃(g) → PH₂* + H*", "r²SCAN+rVV10": -0.22, "HSE06-D3(BJ)": -0.37, "rev-vdW-DF2": -0.12, "RPBE": 0.24, "ωB97M-V": -0.27}, {"member": "Sb(CH₃)₃(g) → Sb(CH₃)₂* + CH₃*", "r²SCAN+rVV10": -0.94, "HSE06-D3(BJ)": -1.28, "rev-vdW-DF2": -0.78, "RPBE": 0.0}, {"member": "SiH₄(g) → SiH₃* + H*", "r²SCAN+rVV10": -0.19, "HSE06-D3(BJ)": -0.37, "rev-vdW-DF2": -0.07, "RPBE": 0.35, "ωB97M-V": -0.28}, {"member": "Si₂H₆(g) → SiH₃* + SiH₃*", "r²SCAN+rVV10": -0.66, "HSE06-D3(BJ)": -0.96, "rev-vdW-DF2": -0.55, "RPBE": 0.08, "ωB97M-V": -0.82}, {"member": "Zn(CH₃)₂(g) → ZnCH₃* + CH₃*", "note": "Its own record lists a doubt.", "r²SCAN+rVV10": -0.87, "HSE06-D3(BJ)": -1.08, "rev-vdW-DF2": -0.64, "RPBE": 0.0, "ωB97M-V": -0.99}, {"member": "Zn(C₂H₅)₂(g) → ZnC₂H₅* + C₂H₅*", "r²SCAN+rVV10": -1.1, "HSE06-D3(BJ)": -1.33, "rev-vdW-DF2": -0.86, "RPBE": -0.07, "ωB97M-V": -1.21}], "agreement": {"margin": 0.03, "all methods but RPBE": {"on_each_member's_sign": {"agree": 18, "disagree": 0}, "on_each_pair's_order": {"agree": 148, "disagree": 1, "too_close_to_tell": 4}}, "all methods": {"on_each_member's_sign": {"agree": 7, "disagree": 9, "too_close_to_tell": 2}, "on_each_pair's_order": {"agree": 121, "disagree": 23, "too_close_to_tell": 9}}, "HSE06-D3(BJ) against r²SCAN+rVV10": {"on_each_member's_sign": {"agree": 18, "disagree": 0}, "on_each_pair's_order": {"agree": 150, "disagree": 0, "too_close_to_tell": 3}, "mean_difference": -0.212, "mean_absolute_difference_as_percent_of_the_mean_size": 25.0, "mean_absolute_difference_in_changes_between_members_as_percent_of_their_mean_size": 13.1}, "rev-vdW-DF2 against r²SCAN+rVV10": {"on_each_member's_sign": {"agree": 18, "disagree": 0}, "on_each_pair's_order": {"agree": 149, "disagree": 0, "too_close_to_tell": 4}, "mean_difference": 0.161, "mean_absolute_difference_as_percent_of_the_mean_size": 18.1, "mean_absolute_difference_in_changes_between_members_as_percent_of_their_mean_size": 9.3}, "ωB97M-V against r²SCAN+rVV10": {"on_each_member's_sign": {"agree": 15, "disagree": 0}, "on_each_pair's_order": {"agree": 102, "disagree": 1, "too_close_to_tell": 2}, "mean_difference": -0.088, "mean_absolute_difference_as_percent_of_the_mean_size": 12.2, "mean_absolute_difference_in_changes_between_members_as_percent_of_their_mean_size": 9.6}, "RPBE against r²SCAN+rVV10": {"on_each_member's_sign": {"agree": 7, "disagree": 9, "too_close_to_tell": 2}, "on_each_pair's_order": {"agree": 121, "disagree": 22, "too_close_to_tell": 10}, "mean_difference": 0.865, "mean_absolute_difference_as_percent_of_the_mean_size": 97.3, "mean_absolute_difference_in_changes_between_members_as_percent_of_their_mean_size": 48.4}}}]}